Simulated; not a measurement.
{"formula": "Mg2Pd5Sb2", "space_group": "P4/mmm", "property": "optical response and colour of a metal", "method": {"name": "r²SCAN", "program": "dft", "known_error": "In our tests on 21 metals, its reflectance near 633 nm missed the measured one by 4 percentage points in the median, but by 19 to 28 in copper, TiN and AuAl₂, and in an earlier test by 38 in VN."}, "notes": ["The spectrum is that of independent particles, without local fields or spin–orbit coupling. The free electrons' damping isn't calculated, but taken as 0.1 eV. The transitions between bands are smeared by 0.1 eV, and their lifetimes, which would smooth peaks and dips, are left out.", "A reflectance is a flat surface's at normal incidence, and the colour is that of its mirror reflection in daylight. They and ε are means over polarisations. The film is free-standing and has that mean ε, and the sunlight is AM1.5G. The sphere is far smaller than the wavelength, and a value for a range is a mean over photon energy.", "The lowest plasmon is taken as the first energy at which ε₁ rises through zero with an ε₂ under 2, or under 5 if that zero is sharp. The strongest peak of energy loss can lie far higher. Over 8 eV ε₁ often grazes zero, so the plasmon can be many eV wide, and another zero could have counted. Its energy hasn't been tested against measurement."], "structure": {"cell": {"a": 4.228, "c": 9.377}, "sites": [["Mg", "1a", 0, 0, 0], ["Mg", "1b", 0, 0, 0.5], ["Pd", "1c", 0.5, 0.5, 0], ["Pd", "4i", 0, 0.5, 0.1923], ["Sb", "2h", 0.5, 0.5, 0.3522]], "relaxed_in": "r²SCAN", "starting_structure": "a guess, made by putting other elements into a known structure and scaling its cell"}, "values": {"unscreened_plasma_energy_of_free_electrons_eV": 4.31, "least_unscreened_plasma_energy_over_polarisations_eV": 4.24, "polarisation_of_plasmon_and_onset": "none, as they are those of the mean ε", "lowest_plasmon_eV": 11.2, "interband_onset_eV": null, "reflectance_percent": {"450 nm": 58, "550 nm": 60, "633 nm": 66, "650 nm": 67}, "permittivity_at_633_nm": {"ε1": -11, "ε2": 16}, "interband_ε2": {"0.5 eV": 37, "0.75 eV": 47, "1 eV": 59, "1.25 eV": 53, "1.5 eV": 33, "2 eV": 16, "3 eV": 9.7, "5 eV": 4.8}, "plasmonic_quality_−ε1/ε2_at_633_nm": 0.67, "colour_CIELAB": {"L*": 82, "a*": 2, "b*": 3, "C*": 4}, "sunlight_absorbed_by_an_opaque_piece_percent": 35, "daylight_through_a_10_nm_film_percent": 27, "width_of_hyperbolic_range_eV": 0.0, "absorption_of_a_small_sphere_in_water_um2_per_um3": {"400 to 700 nm": 18, "700 to 1350 nm": 3.7}, "mean_interband_ε2_from_800_to_2500_nm": 48}, "ground_state": {"method": "r²SCAN", "program": "dft", "energy_above_hull_meV_per_atom": 228, "magnetic_order": "none"}, "notes_on_the_results": {"notes": ["The free electrons' plasma energy is 4.31 eV (4.3 across c and 4.2 along c). The mean ε₁ first rises through zero at 0.61 eV, but with an ε₂ of 48 that is too damped to count as a plasmon. The lowest zero that is sharp, or has little loss, is the plasmon at 11.20 eV.", "Up to 8 eV, the mean ε₂ of the transitions between bands has a local peak of 63 at 1.1 eV. It is already over 1 at 0.3 eV, the lowest energy that is looked at, so no onset is given. A clear window, in which it stays under 1 just above the plasmon, is looked for only where the plasmon lies under 5 eV.", "At 633 nm, by axis, ε is −7.9 + 15i across c and −18 + 20i along c. Depending on the polarisation, it reflects 62% across c and 73% along c, a contrast of 12 points by the unrounded values.", "The absorption of a small sphere of it in water has no strong, clear peak between 0.5 and 5 eV, but rises to 96 μm² per μm³ by 5 eV. The sphere's plasmon needs ε₁ near −3.5 and a small ε₂.", "From 0.49 eV to 0.91 eV, ε₁ is negative for one polarisation and positive for another. But to count as hyperbolic it has to be larger in size than ε₂ in both, and no such range is 0.05 eV wide. Within that stretch it comes nearest at 0.54 eV, where ε is −32 + 54i across c and 24 + 38i along c."]}, "run_times": {"this_property": ["r²SCAN single point with independent-particle optics (9 atoms, 384 k-points, 192-point k-mesh for the optics, 147 bands, k·p interpolation between the k-points): 68 s on 4 vCPUs (AMD EPYC)."]}}